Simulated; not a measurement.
{"formula": "Ag2Te4O11", "space_group": "P-1", "property": "orbital make-up of the electronic states", "method": {"name": "r²SCAN, with Löwdin's projections of the states", "program": "our DFT code", "known_error": "In our tests on 61 crystals, our DFT code and VASP agreed within 0.05 eV on a centre and 1 point on a share nine times in ten, but another choice of orbitals often changes a share by 10 to 60% of itself, and typically moves a centre by 0.1 eV, or by 0.3 for an early metal's d and 0.7 for a metal's p."}, "notes": ["Our DFT code projects the states on free atoms' orbitals, made orthogonal by Löwdin's method, and our own script averages over energy, so counts and shares are approximate.", "A shell's centre is the mean energy of the middle 80% of its filled states, over all its element's atoms, and its marks are the means around their 10% and 90% points. Its count includes its share of the bonds, so a formally empty shell has one too.", "What a shell has below the lowest energy that is counted, as in the 2s bands of N, O and F, is left out, so its count can be short.", "Energies are from the valence-band top, and states are counted down to −12 eV, or −17 for Te 5s. A shell may have gaps between its marks, so its centre is a mean and needn't be a level. Weight in a distant band can pull a mark far out, and the centre too.", "The shares of the highest filled and the lowest empty state are means over any states that are degenerate with them. Those within 0.3 eV can differ, since a flatter band nearby can outweigh that state.", "The rest of the states lies in shells that aren't named, such as most elements' outer s, or in no orbital, as between the atoms. Most metals' empty p shells aren't projected on, so their neighbours' counts and shares take in part of that weight.", "These states are calculated without spin–orbit coupling, which would split Te 5p.", "The remaining notes are on the crystal's structure and ground state.", "r²SCAN puts Cu's and Ag's filled d levels too high, so such a compound's gap is typically 0.8 to 1.5 eV too narrow, and can close."], "values": {"filled_shells": {"Ag 4d": {"electrons_per_atom": 9.9, "centre_eV": -1.2, "lower_mark_eV": -2.9, "upper_mark_eV": -0.3}, "Te 5s": {"electrons_per_atom": 1.1, "centre_eV": -9.37, "lower_mark_eV": -12.4, "upper_mark_eV": -1.2}, "Te 5p": {"electrons_per_atom": 1.5, "centre_eV": -5.76, "lower_mark_eV": -8.6, "upper_mark_eV": -1.7}, "O 2p": {"electrons_per_atom": 5.0, "centre_eV": -3.44, "lower_mark_eV": -7.1, "upper_mark_eV": -1.1}}, "shares_within_0.3_eV_of_the_valence_band_top_percent": {"Ag 4d": 52, "O 2p": 39, "Te 5s": 4, "Te 5p": 3, "the rest": 2}, "shares_within_0.3_eV_of_the_conduction_band_bottom_percent": {"O 2p": 44, "Te 5s": 30, "Te 5p": 12, "Ag 4d": 1, "the rest": 13}, "shares_of_the_highest_filled_state_percent": {"Ag 4d": 47, "O 2p": 42, "Te 5s": 5, "Te 5p": 4, "the rest": 2}, "shares_of_the_lowest_empty_state_percent": {"O 2p": 46, "Te 5s": 31, "Te 5p": 9, "Ag 4d": 1, "the rest": 13}}, "structure": {"cell": {"a": 7.303, "b": 7.401, "c": 9.671, "alpha": 95.39, "beta": 93.33, "gamma": 119.51}, "sites": [["Ag", "2i", 0.0106, 0.3239, 0.1489], ["Ag", "2i", 0.2302, 0.2207, 0.4883], ["Te", "2i", -0.0041, 0.181, 0.8285], ["Te", "2i", 0.2247, 0.7145, 0.4985], ["Te", "2i", 0.4862, 0.6876, 0.8102], ["Te", "2i", 0.4892, 0.1921, 0.8135], ["O", "2i", 0.0592, 0.8013, 0.3625], ["O", "2i", 0.079, 0.4402, 0.3991], ["O", "2i", 0.2048, 0.1067, 0.7412], ["O", "2i", 0.2151, 0.5031, 0.8612], ["O", "2i", 0.2324, 0.1339, 0.235], ["O", "2i", 0.2297, 0.7325, 0.123], ["O", "2i", 0.3866, 0.8908, 0.7995], ["O", "2i", 0.3923, 0.1825, 0.9971], ["O", "2i", 0.3938, 0.5932, 0.6152], ["O", "2i", 0.4109, 0.5079, 0.1687], ["O", "2i", 0.4656, 0.8118, 0.3811]], "relaxed_in": "r²SCAN", "starting_structure": "a calculated one from the Materials Project"}, "ground_state": {"method": "r²SCAN", "program": "our DFT code", "energy_above_hull_meV_per_atom": 0, "magnetic_order": "none"}, "run_times": {"this_property": ["Our DFT code, r²SCAN single point with density of states (34 atoms, 48 k-points, 486-point k-mesh for the density of states): 2.1 min on 16 vCPUs (AMD EPYC)."]}}